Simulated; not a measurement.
{"subject": "A step of wet etching: the Si–C bond of Si(OH)₃–CH=CH₂, attacked in water by water, with 3 further water molecules", "context": "The cluster is a free molecule that stands for one site of a low-k film, as made or after a plasma, with no lattice to hold it. The etchant is met in rinses and every aqueous bath. Clusters and etchants are crossed systematically, so this needn't be a workable etch, and one step's rate isn't a film's etch rate.", "cluster_smiles": "C=[CH:2][Si:1](O)(O)O", "etchant_smiles": "[OH2:3]", "numbered_atoms": "1 is the centre, 2 leaves it, and 3 or an atom like it attacks. Protons on N, O, S and halogens are free to move, so the names are of the starting forms.", "total_charge": 0, "method": {"search": "A learned potential (OrbMol-v2), with a correction for the solvent that we fitted to DFT, searched at random for the complexes, intermediates and saddles, with protons passing directly or by way of the other molecules. It kept only paths on which the named etchant breaks the named bond, though a water may bind the centre too, and which leave the cluster's other bonds whole. So an attack by another of the molecules, on another bond or on a capping group may be faster. Most of that search ran on a quicker network that we taught to copy the potential, which then refined the lowest. All structures are closed shells, so no path by way of radicals, or of the solid's own electrons and holes, was searched.", "structures_and_vibrations": "B3LYP-D4 in PySCF, in a C-PCM continuum of water with SMD's radii (but at least 2 Å for metals), then converged the lowest candidates, followed each saddle downhill to both its ends by relaxations in short steps, and gave the vibrations, by differences of its forces. Its basis is def2-SVP on H to F, and def2-TZVP on heavier atoms without the main groups' f functions, with diffuse functions on N, chalcogens and halogens. Every structure, vibration and energy here is from DFT or beyond. ", "energies": "Final energies are single points by PySCF, in the def2-TZVPD basis with density fitting, in SMD's continuum of water at 25 °C, with SMD18's radii for Br and I and at least 2 Å for each metal. Elements past Kr have def2's scalar-relativistic core potentials, and there is no other relativity, no spin–orbit coupling and no counterpoise correction. The second continuum is C-PCM, with 1.2 times the van der Waals radii (1.32 Å for H, and at least 2.4 Å for metals) and no surface tensions. The values in a vacuum are on the same structures. There most ions with two or more negative charges don't bind their last electrons, which only the basis holds in. CCSD(T) is a composite estimate of its basis limit in a vacuum, with ωB97M-V's solvation energy added: Hartree–Fock in quadruple zeta, MP2's correlation extrapolated from triple and quadruple zeta (both by PySCF), and Psi4's DLPNO-CCSD(T) less its local MP2 in triple zeta, with its normal cut-offs, but for a tight one on pairs and looser ones on triples. The bases are jun-cc-pV(n+d)Z for H, B to F and Al to Cl, cc-pwCVnZ for the d block, and aug-cc-pwCVnZ less its highest diffuse shell for the heavier p block, with core potentials from Cu on. The d block's outer cores and the heavier p block's d shells are correlated, and other cores are frozen. On 14 small reactions of ours, the local approximation was 0.014 eV (0.6% of their mean size) from canonical CCSD(T) on average, and at most 0.04 eV (3%), and bound every complex a little too weakly.", "charges_and_bond_orders": "Charges, Wiberg's bond orders (both in intrinsic atomic orbitals) and frontier levels are ωB97M-V's in SMD. Atoms are numbered by their lines in that point's own structure, and angles are in degrees.", "free_energies": "A free energy adds to each method's energy the zero-point and thermal terms of a rigid rotor and harmonic oscillator, with Grimme's free-rotor entropy for soft modes, at 1 mol/L. Each state is the lowest arrangement that was found for it, with no symmetry number or entropy of conformers, so values are for one bond. Changes of conformer and of hydrogen bonds, the moves of protons away from an intermediate's centre or within the reactants' and products' complexes, and a metal's uptake of water are all taken to be fast.", "barriers_and_rates": "The barrier is the largest rise in free energy along the path, from the separate reactants, their complex, or any intermediate that is reached before that rise's top. B3LYP-D4, with estimated thermal terms, judges which minima off the path are so reached. But where such a minimum seemed deep enough to raise the barrier, and its way in lay within about 30 kJ/mol of that top, ωB97M-V at 25 °C settles it for all methods. Every method's barrier is along the path that is lowest by ωB97M-V, which needn't be its own lowest. Rates are Eyring's, with no tunnelling or recrossing. The continuum is that of pure water at 25 °C at every temperature, which is a rough stand-in for a hot or concentrated bath, and its own entropy is counted in the energy. Bringing molecules together costs a gas's entropy here, so a barrier from the separate reactants probably grows too fast with temperature, by roughly 15 kJ/mol in 100 K, and these rates give no reliable activation energy."}, "known_errors": "These calculations missed their check against measurements, in every method. On 31 measured rates of molecules in water, ωB97M-V's barriers are 13 kJ/mol (17%) off on average, which is over a hundredfold in rate. It orders 49 of 53 clearly different pairs of molecules' rates rightly, but its differences are about as far off as the measured ones are large. Against 19 etch rates of Si, Ge and their compounds, each taken as one site's barrier, it's 27 kJ/mol (30%) off, and orders only 16 of 21 clear pairs rightly, so it doesn't predict selectivities. Its 22 activation energies are 30 kJ/mol (51%) too low on average. No molecule tested an oxidation, fluoride's attack on Si, or any bond of Si or Ge but Si–O, and nothing tested HfO₂, ZrO₂, a low-k film or any III–V compound but AlN. In our own tests, three new searches in place of the one, with an earlier and less thorough way of following them up, moved 102 barriers by 4 kJ/mol (6%) on average, 13 of them by over 10, and by at most 26. Converging and vibrating the structures again in a triple-zeta basis on every atom moved 21 smaller cases' barriers by 1.2 kJ/mol (1.4%) on average, and by at most 4. The forces leave out the grid's response. Adding it, on a finer grid, moved 34 structures' free energies by 0.3 kJ/mol on average (0.4% of a typical barrier), and by at most 3.", "separate_reactants": {"about": "The zero of every level is the cluster alone at 1 mol/L, and the etchant together with its waters at 13.8 mol/L, which is pure water's 55.3 shared among such clusters, each in the continuum.", "cluster": {"centre": "Si3", "centre's_charge": 1.85, "centre's_neighbours": [{"atoms": "Si3–C2", "group": "CH(C), which leaves", "length_ang": 1.842, "bond_order": 0.77, "charge": -0.63}, {"atoms": "Si3–O4", "group": "OH", "length_ang": 1.647, "bond_order": 0.74, "charge": -0.92, "hydrogen_bonds_accepted": 0, "angle_from_the_leaving_atom": 112}, {"atoms": "Si3–O5", "group": "OH", "length_ang": 1.643, "bond_order": 0.76, "charge": -0.91, "hydrogen_bonds_accepted": 0, "angle_from_the_leaving_atom": 107}, {"atoms": "Si3–O6", "group": "OH", "length_ang": 1.647, "bond_order": 0.74, "charge": -0.92, "hydrogen_bonds_accepted": 0, "angle_from_the_leaving_atom": 114}], "highest_filled_eV": -10.302, "lowest_empty_eV": 0.761}, "etchant_with_its_waters": {"molecules": "4 H₂O", "highest_filled_eV": -11.552}}, "mechanism": "direct: no adduct of the new group was found to lie on the path", "lowest_path_found": [{"point": "the reactants' complex", "molecules": "SiC₂H₆O₃ + 4 H₂O", "free_energy_at_25_C_kJ_per_mol": {"ωB97M-V": 14.6, "PBE0-D3(BJ)": 10.5, "r²SCAN-D4": 8.8, "LC-ωPBE-D3(BJ)": 17.5, "CCSD(T)": 17.1, "ωB97M-V in C-PCM": 13.0}, "energy_without_thermal_terms_by_ωB97M-V_kJ_per_mol": -40.5, "centre": "Si3", "centre's_charge": 1.81, "centre's_neighbours": [{"atoms": "Si3–C2", "group": "CH(C), which leaves", "length_ang": 1.843, "bond_order": 0.79, "charge": -0.61}, {"atoms": "Si3–O4", "group": "OH", "length_ang": 1.635, "bond_order": 0.78, "charge": -0.93, "hydrogen_bonds_accepted": 0, "angle_from_the_leaving_atom": 109}, {"atoms": "Si3–O5", "group": "OH", "length_ang": 1.669, "bond_order": 0.69, "charge": -0.9, "hydrogen_bonds_accepted": 1, "angle_from_the_leaving_atom": 112}, {"atoms": "Si3–O6", "group": "OH", "length_ang": 1.638, "bond_order": 0.78, "charge": -0.94, "hydrogen_bonds_accepted": 0, "angle_from_the_leaving_atom": 108}]}, {"point": "saddle 1", "what": "Between the two ends of its descents, Si3–O9 forms, Si3–C2 breaks, H17 moves from O7 to C2, H18 moves from O10 to O7, H19 moves from O8 to O10 and H22 moves from O9 to O8.", "unstable_mode_per_cm": "1124i", "that_mode_mostly_changes": ["O7–H17", "C2–H17"], "free_energy_at_25_C_kJ_per_mol": {"ωB97M-V": 166.1, "PBE0-D3(BJ)": 159.1, "r²SCAN-D4": 141.1, "LC-ωPBE-D3(BJ)": 166.9, "CCSD(T)": 178.8, "ωB97M-V in C-PCM": 172.7}, "energy_without_thermal_terms_by_ωB97M-V_kJ_per_mol": 119.1, "centre": "Si3", "centre's_charge": 1.8, "centre's_neighbours": [{"atoms": "Si3–C2", "group": "CH(C), which leaves", "length_ang": 2.113, "bond_order": 0.43, "charge": -0.62}, {"atoms": "Si3–O4", "group": "OH", "length_ang": 1.681, "bond_order": 0.69, "charge": -0.92, "hydrogen_bonds_accepted": 0, "angle_from_the_leaving_atom": 88}, {"atoms": "Si3–O5", "group": "OH", "length_ang": 1.688, "bond_order": 0.68, "charge": -0.93, "hydrogen_bonds_accepted": 0, "angle_from_the_leaving_atom": 87}, {"atoms": "Si3–O6", "group": "OH", "length_ang": 1.684, "bond_order": 0.69, "charge": -0.91, "hydrogen_bonds_accepted": 0, "angle_from_the_leaving_atom": 88}, {"atoms": "Si3–O9", "group": "OH", "length_ang": 1.764, "bond_order": 0.57, "charge": -0.9, "hydrogen_bonds_accepted": 1, "angle_from_the_leaving_atom": 178}], "other_changing_bonds": [{"atoms": "C2–H17", "length_ang": 1.408, "bond_order": 0.36}, {"atoms": "O7–H17", "length_ang": 1.225, "bond_order": 0.42}, {"atoms": "O7–H18", "length_ang": 1.023, "bond_order": 0.66}, {"atoms": "O10–H18", "length_ang": 1.569, "bond_order": 0.17}]}, {"point": "the products' complex", "molecules": "SiH₄O₄ + C₂H₄ + 3 H₂O", "free_energy_at_25_C_kJ_per_mol": {"ωB97M-V": -77.1, "PBE0-D3(BJ)": -73.6, "r²SCAN-D4": -82.3, "LC-ωPBE-D3(BJ)": -72.6, "CCSD(T)": -76.2, "ωB97M-V in C-PCM": -78.0}, "energy_without_thermal_terms_by_ωB97M-V_kJ_per_mol": -122.4, "centre": "Si3", "centre's_charge": 1.94, "centre's_neighbours": [{"atoms": "Si3–C2", "group": "CH₂(C), which leaves", "length_ang": 4.174, "bond_order": 0, "charge": -0.35}, {"atoms": "Si3–O4", "group": "OH", "length_ang": 1.632, "bond_order": 0.76, "charge": -0.91, "hydrogen_bonds_accepted": 0}, {"atoms": "Si3–O5", "group": "OH", "length_ang": 1.63, "bond_order": 0.77, "charge": -0.95, "hydrogen_bonds_accepted": 0}, {"atoms": "Si3–O6", "group": "OH", "length_ang": 1.63, "bond_order": 0.76, "charge": -0.94, "hydrogen_bonds_accepted": 0}, {"atoms": "Si3–O9", "group": "OH", "length_ang": 1.652, "bond_order": 0.7, "charge": -0.89, "hydrogen_bonds_accepted": 1}]}], "barrier": {"at_25_C_kJ_per_mol": {"ωB97M-V": 166.1, "PBE0-D3(BJ)": 159.1, "r²SCAN-D4": 141.1, "LC-ωPBE-D3(BJ)": 166.9, "CCSD(T)": 178.8, "ωB97M-V in C-PCM": 172.7}, "range_over_the_methods_kJ_per_mol": 37.7, "that_range_as_percent_of_ωB97M-V's_barrier": 23, "by_ωB97M-V_it_runs": "from the separate reactants to saddle 1", "its_parts_by_ωB97M-V_kJ_per_mol": {"energy_in_a_vacuum": 120.0, "the_continuum": -0.9, "zero_point_energy": -0.6, "thermal_enthalpy": -4.0, "minus_T_times_entropy": 51.6}, "the_same_rise_by_the_structures'_B3LYP-D4_kJ_per_mol": 177.8}, "rates": [{"celsius": 25, "barrier_by_ωB97M-V_kJ_per_mol": 166.1, "log10_of_the_rate_per_second_in_pure_water": {"ωB97M-V": -16.3, "PBE0-D3(BJ)": -15.1, "r²SCAN-D4": -11.9, "LC-ωPBE-D3(BJ)": -16.4, "CCSD(T)": -18.5, "ωB97M-V in C-PCM": -17.5}}, {"celsius": 80, "barrier_by_ωB97M-V_kJ_per_mol": 175.8, "log10_of_the_rate_per_second_in_pure_water": {"ωB97M-V": -13.1, "PBE0-D3(BJ)": -12.1, "r²SCAN-D4": -9.5, "LC-ωPBE-D3(BJ)": -13.3, "CCSD(T)": -15.0, "ωB97M-V in C-PCM": -14.1}}, {"celsius": 160, "barrier_by_ωB97M-V_kJ_per_mol": 190.1, "log10_of_the_rate_per_second_in_pure_water": {"ωB97M-V": -10.0, "PBE0-D3(BJ)": -9.1, "r²SCAN-D4": -7.0, "LC-ωPBE-D3(BJ)": -10.1, "CCSD(T)": -11.5, "ωB97M-V in C-PCM": -10.8}}], "another_path": {"mechanism": "direct: no adduct of the new group was found to lie on the path", "points": ["the reactants' complex", {"point": "saddle 2", "what": "Between the two ends of its descents, H15 moves from O5 to O9, H21 moves from O9 to O10 and H23 moves from O10 to C2.", "unstable_mode_per_cm": "969i", "that_mode_mostly_changes": ["O10–H23", "C2–H23"], "free_energy_at_25_C_kJ_per_mol": {"ωB97M-V": 173.4, "PBE0-D3(BJ)": 157.3, "r²SCAN-D4": 139.8, "LC-ωPBE-D3(BJ)": 174.2, "CCSD(T)": 186.0, "ωB97M-V in C-PCM": 181.7}, "energy_without_thermal_terms_by_ωB97M-V_kJ_per_mol": 125.8, "centre": "Si3", "centre's_charge": 1.82, "centre's_neighbours": [{"atoms": "Si3–C2", "group": "CH₂(C), which leaves", "length_ang": 1.97, "bond_order": 0.5, "charge": -0.67}, {"atoms": "Si3–O4", "group": "OH", "length_ang": 1.652, "bond_order": 0.73, "charge": -0.91, "hydrogen_bonds_accepted": 0, "angle_from_the_leaving_atom": 104}, {"atoms": "Si3–O5", "group": "O", "length_ang": 1.576, "bond_order": 1.02, "charge": -1.09, "hydrogen_bonds_accepted": 2, "angle_from_the_leaving_atom": 110}, {"atoms": "Si3–O6", "group": "OH", "length_ang": 1.642, "bond_order": 0.75, "charge": -0.93, "hydrogen_bonds_accepted": 0, "angle_from_the_leaving_atom": 105}], "other_changing_bonds": [{"atoms": "C2–H23", "length_ang": 1.287, "bond_order": 0.5}, {"atoms": "O10–H23", "length_ang": 1.393, "bond_order": 0.28}]}, {"point": "intermediate 1", "what": "an intermediate with the bond whole", "molecules": "SiC₂H₆O₃ + 4 H₂O", "free_energy_at_25_C_kJ_per_mol": {"ωB97M-V": 96.1, "PBE0-D3(BJ)": 90.2, "r²SCAN-D4": 80.0, "LC-ωPBE-D3(BJ)": 100.3, "CCSD(T)": 104.9, "ωB97M-V in C-PCM": 99.2}, "energy_without_thermal_terms_by_ωB97M-V_kJ_per_mol": 47.1, "centre": "Si3", "centre's_charge": 1.88, "centre's_neighbours": [{"atoms": "Si3–C2", "group": "CH₂(C), which leaves", "length_ang": 2.517, "bond_order": 0.13, "charge": -0.33}, {"atoms": "Si3–O4", "group": "OH", "length_ang": 1.609, "bond_order": 0.83, "charge": -0.91, "hydrogen_bonds_accepted": 0, "angle_from_the_leaving_atom": 85}, {"atoms": "Si3–O5", "group": "O", "length_ang": 1.556, "bond_order": 1.09, "charge": -1.05, "hydrogen_bonds_accepted": 2, "angle_from_the_leaving_atom": 115}, {"atoms": "Si3–O6", "group": "OH", "length_ang": 1.608, "bond_order": 0.84, "charge": -0.92, "hydrogen_bonds_accepted": 0, "angle_from_the_leaving_atom": 97}]}, {"point": "saddle 3", "what": "Between the two ends of its descents, Si3–O10 forms and Si3–C2 breaks.", "unstable_mode_per_cm": "91i", "that_mode_mostly_changes": ["Si3–O10"], "free_energy_at_25_C_kJ_per_mol": {"ωB97M-V": 110.0, "PBE0-D3(BJ)": 110.2, "r²SCAN-D4": 99.1, "LC-ωPBE-D3(BJ)": 115.9, "CCSD(T)": 120.5, "ωB97M-V in C-PCM": 115.3}, "energy_without_thermal_terms_by_ωB97M-V_kJ_per_mol": 67.4, "centre": "Si3", "centre's_charge": 1.89, "centre's_neighbours": [{"atoms": "Si3–C2", "group": "CH₂(C), which leaves", "length_ang": 2.574, "bond_order": 0.12, "charge": -0.33}, {"atoms": "Si3–O4", "group": "OH", "length_ang": 1.617, "bond_order": 0.79, "charge": -0.89, "hydrogen_bonds_accepted": 0, "angle_from_the_leaving_atom": 85}, {"atoms": "Si3–O5", "group": "O", "length_ang": 1.549, "bond_order": 1.12, "charge": -1.05, "hydrogen_bonds_accepted": 2, "angle_from_the_leaving_atom": 97}, {"atoms": "Si3–O6", "group": "OH", "length_ang": 1.605, "bond_order": 0.83, "charge": -0.92, "hydrogen_bonds_accepted": 0, "angle_from_the_leaving_atom": 109}, {"atoms": "Si3–O10", "group": "OH₂", "length_ang": 3.057, "bond_order": 0.05, "charge": -0.82, "hydrogen_bonds_accepted": 0, "angle_from_the_leaving_atom": 165}]}, "the products' complex"], "barrier_at_25_C_kJ_per_mol": {"ωB97M-V": 173.4, "PBE0-D3(BJ)": 157.3, "r²SCAN-D4": 139.8, "LC-ωPBE-D3(BJ)": 174.2, "CCSD(T)": 186.0, "ωB97M-V in C-PCM": 181.7}}, "net_reaction": {"about": "That bond's reaction with the neutral reagent, between separate molecules in the continuum with no explicit water, each at 1 mol/L but for water, which is pure. Against eight measured equilibria, ωB97M-V's net reactions are 28 kJ/mol (109%) too favourable for the four in which HF replaces a borate's OH, and 6 (47%) off on average for the rest.", "smiles": "C=C[Si](O)(O)O + O >> C=C + O[Si](O)(O)O", "free_energy_at_25_C_kJ_per_mol": {"ωB97M-V": -103.3, "PBE0-D3(BJ)": -96.8, "r²SCAN-D4": -105.8, "LC-ωPBE-D3(BJ)": -98.9, "CCSD(T)": -103.4, "ωB97M-V in C-PCM": -109.3}, "energy_without_thermal_terms_by_ωB97M-V_kJ_per_mol": -91.2}, "other_saddles_or_held_points": {"about": "These are the structures' own B3LYP-D4 energies, with no thermal terms, above the reactants' complex. None is on the paths above.", "list": [{"between": ["the reactants' complex", "an adduct"], "is_a_saddle": true, "energy_kJ_per_mol": 99.5, "changing_bonds_ang": ["Si–O 1.84", "O–H 1.22", "O–H 1.05", "O–H 1.47", "O–H 1.20"]}, {"between": ["the reactants' complex", "an adduct"], "is_a_saddle": true, "energy_kJ_per_mol": 122.7, "changing_bonds_ang": ["Si–O 1.95", "Si–O 2.14", "O–H 1.02", "O–H 1.56"]}, {"between": ["intermediate 1", "an intermediate with the bond broken and nothing in its place"], "is_a_saddle": false, "energy_kJ_per_mol": 143.2, "changing_bonds_ang": ["C–Si 4.27"]}, {"between": ["the products' complex", "an adduct"], "is_a_saddle": true, "energy_kJ_per_mol": 182.3, "changing_bonds_ang": ["C–Si 2.14", "C–H 1.38", "O–H 1.26"]}]}, "starts_in_the_search": 7163, "series": ["Si(OH)₃ bound to an organic group, in which what changes is the group that leaves", "Si(OH)₃–CH=CH₂ with each etchant"], "structures_ang": {"the separate cluster": ["C 1.510 -1.035 0.882", "C 0.306 -0.459 1.038", "Si -0.606 0.404 -0.309", "O 0.299 0.530 -1.681", "O -1.063 1.862 0.295", "O -1.996 -0.348 -0.770", "H 2.040 -1.017 -0.077", "H 2.020 -1.548 1.705", "H -0.171 -0.513 2.027", "H 1.204 0.868 -1.618", "H -1.611 2.448 -0.250", "H -1.934 -1.192 -1.243"], "the reactants' complex": ["C -3.405 2.272 0.023", "C -2.455 1.919 0.904", "Si -1.105 0.712 0.565", "O 0.326 1.405 0.946", "O -1.205 -0.628 1.556", "O -1.218 0.249 -1.002", "O 2.518 -0.211 0.960", "O 2.889 -0.145 -1.767", "O 0.596 -1.607 -1.805", "O 0.920 -2.402 0.862", "H -4.196 2.987 0.277", "H -3.432 1.861 -0.992", "H -2.487 2.368 1.906", "H 1.150 0.856 0.994", "H -2.018 -1.154 1.508", "H -0.594 -0.442 -1.344", "H 3.173 -0.182 1.674", "H 2.057 -1.088 1.030", "H 2.749 0.761 -2.080", "H 2.884 -0.080 -0.783", "H 1.440 -1.098 -1.924", "H 0.464 -2.112 -2.621", "H 0.146 -1.921 1.222", "H 0.803 -2.321 -0.111"], "saddle 1": ["C -0.037 -1.863 -2.474", "C 0.602 -1.566 -1.322", "Si -0.403 -0.967 0.437", "O -1.321 0.080 -0.505", "O 1.107 -0.524 1.047", "O -0.858 -2.573 0.666", "O 1.273 0.947 -1.612", "O -0.794 2.146 2.307", "O -1.283 -0.461 1.879", "O 0.597 2.795 0.069", "H 0.279 -2.669 -3.149", "H -0.912 -1.287 -2.799", "H 1.487 -2.182 -1.095", "H -2.013 0.537 -0.005", "H 1.063 -0.169 1.947", "H -0.543 -3.191 -0.007", "H 0.872 -0.185 -1.371", "H 1.002 1.631 -0.901", "H 0.089 2.553 0.890", "H -1.641 2.615 2.346", "H -1.156 -1.027 2.653", "H -1.031 1.181 2.220", "H 1.380 3.272 0.382", "H 2.244 0.905 -1.603"], "the products' complex": ["C 2.036 -2.338 -2.185", "C 2.671 -3.039 -1.240", "Si -0.384 -0.733 0.424", "O -0.242 -2.340 0.173", "O 1.065 -0.148 0.888", "O -0.964 -0.013 -0.918", "O 1.228 2.541 0.721", "O -2.920 1.917 1.596", "O -1.532 -0.515 1.593", "O -1.273 2.654 -0.430", "H 2.029 -1.242 -2.179", "H 1.499 -2.830 -3.003", "H 3.207 -2.544 -0.423", "H 0.503 -2.633 -0.383", "H 1.183 0.841 0.876", "H -1.090 0.968 -0.886", "H 2.681 -4.134 -1.246", "H 0.347 2.739 0.324", "H -1.965 2.540 0.272", "H -3.846 1.769 1.351", "H -1.321 -0.782 2.501", "H -2.522 1.019 1.644", "H -1.612 3.316 -1.052", "H 1.224 2.985 1.582"], "saddle 2": ["C 1.061 1.728 2.045", "C 0.682 0.424 1.951", "Si 1.328 -0.580 0.383", "O 2.878 -0.982 0.787", "O 1.110 0.268 -0.928", "O 0.594 -2.046 0.476", "O -0.510 -0.784 -2.770", "O -1.886 -1.774 -0.678", "O -0.751 2.159 -1.032", "O -1.738 0.486 0.815", "H 1.399 2.181 2.984", "H 1.025 2.388 1.170", "H 0.714 -0.170 2.875", "H 3.528 -0.265 0.819", "H 0.006 1.500 -1.054", "H -0.321 -2.105 0.118", "H 0.167 -0.411 -2.131", "H -0.034 -1.447 -3.292", "H -2.604 -2.404 -0.838", "H -1.525 -1.502 -1.564", "H -1.568 1.174 0.109", "H -1.155 2.114 -1.911", "H -0.457 0.397 1.352", "H -1.942 -0.348 0.316"], "intermediate 1": ["C 1.810 -0.721 -0.600", "C 2.170 -1.000 0.671", "Si -0.300 -0.518 0.677", "O -0.103 -0.232 2.248", "O -0.743 0.609 -0.300", "O -0.785 -2.042 0.503", "O -1.414 -0.133 -2.790", "O -1.466 -2.728 -1.952", "O -0.066 3.121 0.348", "O 0.513 2.254 2.863", "H 1.431 -1.498 -1.270", "H 1.947 0.278 -1.020", "H 2.083 -2.009 1.083", "H 0.152 0.702 2.529", "H -0.359 2.217 0.048", "H -1.065 -2.351 -0.413", "H -1.188 0.212 -1.882", "H -2.280 0.246 -3.000", "H -2.360 -3.099 -2.006", "H -1.528 -1.829 -2.370", "H 1.461 2.372 3.031", "H -0.855 3.680 0.292", "H 2.599 -0.230 1.318", "H 0.344 2.699 1.991"], "saddle 3": ["C 2.096 -0.742 -1.480", "C 1.600 -1.988 -1.610", "Si -0.347 -0.578 -0.692", "O -1.282 -1.654 -1.456", "O -0.032 -0.789 0.810", "O -0.358 0.842 -1.440", "O 0.932 2.773 -0.224", "O -1.997 -0.668 2.625", "O 1.246 1.262 2.016", "O -3.057 0.445 0.285", "H 2.497 -0.381 -0.528", "H 2.154 -0.064 -2.335", "H 1.580 -2.687 -0.768", "H -1.587 -1.462 -2.357", "H -1.227 -0.805 2.011", "H 0.145 1.612 -1.020", "H 1.802 2.947 -0.616", "H 1.118 2.329 0.645", "H -2.336 -1.557 2.812", "H 1.243 -2.357 -2.574", "H 0.699 1.557 2.760", "H 0.769 0.476 1.636", "H -2.842 1.389 0.326", "H -2.817 0.099 1.174"]}, "run_times": ["search by a learned potential (OrbMol-v2) plus a model of solvation (24 atoms): 708 s on 32 vCPUs (AMD EPYC).", "convergence of saddles, with the descents to their ends, by B3LYP-D4 in C-PCM water, in PySCF, 10 runs (24 atoms): 73 to 1,110 s each on 8 vCPUs (AMD EPYC, Intel Xeon).", "relaxation of the lowest candidates by B3LYP-D4 in C-PCM water, in PySCF, 4 runs (24 atoms): 110 to 585 s each on 8 vCPUs (AMD EPYC).", "vibrations by B3LYP-D4 in C-PCM water, in PySCF, 6 runs (24 atoms): 433 to 658 s each on 16 vCPUs (AMD EPYC).", "def2-TZVPD single points in PySCF, in four functionals in SMD water, and in ωB97M-V also in C-PCM and a vacuum, 14 runs (3 to 24 atoms): 18 to 745 s each on 4 vCPUs (AMD EPYC, Intel Xeon).", "search by a learned potential (OrbMol-v2) plus a model of solvation, 2 runs (12 atoms): 78 to 287 s each on 16 vCPUs (AMD EPYC).", "relaxation of the lowest candidates by B3LYP-D4 in C-PCM water, in PySCF, 5 runs (3 to 12 atoms): 12 to 133 s each on 4 vCPUs (AMD EPYC).", "vibrations by B3LYP-D4 in C-PCM water, in PySCF, 5 runs (3 to 12 atoms): 7 to 235 s each on 4 vCPUs (AMD EPYC, Intel Xeon).", "search by a learned potential (OrbMol-v2) plus a model of solvation, 3 runs (3 to 9 atoms): 10 to 208 s each on 4 vCPUs (AMD EPYC)."]}